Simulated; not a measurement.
{"layers_of": "RuCp", "formula": "RuC5H5", "series": "Only the coverage changes.", "abbreviations": {"Cp": "cyclopentadienyl, C5H5"}, "face": "Ru(10-15)", "about": "Part of a network of reactions for the thermal atomic layer deposition of Ru on itself. The slab was cut from the crystal at rev-vdW-DF2's lattice (a = 2.711, c = 4.276 Å), and is 7.2 Å thick, with its lowest 50% of atoms held. It has narrow (0001) terraces, between steps of both close-packed sorts. In rev-vdW-DF2's tests of this slab with Cl, CO and an adatom, a finer k-mesh than the energies' moved an energy of adsorption by up to 0.01 eV (0.6%), a wider cell (where the site was the same) by 0.01 eV (0.6%), and more held layers by 0.13 eV (7.0%), where the percentages are of those energies' mean size.", "method": "Plane-wave PAW DFT in our DFT code. rev-vdW-DF2 made the structures and vibrations, from starts that learned potentials proposed, and r²SCAN+rVV10, optB88-vdW and RPBE are single points on those structures. optB88-vdW is close kin to rev-vdW-DF2, so their agreement shows little. RPBE has no dispersion, so it binds large fragments too weakly, to the slab and to each other. A star marks what is adsorbed. Energies are electronic, with no zero-point energy unless they say so. PET-MAD ran with D3 dispersion. The slab is Ru100, with its lowest 50 atoms held, in a cell of 1.69 nm² by 27.5 Å, with a dipole correction. Its k-mesh is 2×2 shifted for structures and 2×2 shifted for energies, which are extrapolated from a Gaussian smearing of 0.2 eV. Each energy had a search for lower electronic states. rev-vdW-DF2's also tested for a magnet, and the other methods have spin only where it found one. Each layer is the lowest that was found with every copy whole and touching the slab, and with no atom of the slab over about 1.8 Å from its site. It has to repeat with the cell, so an order that doesn't fit is missed. Copies may not come within bonding distance, of about 1.25 single bonds, except by metal, Si or B atoms, or as bare P. Nothing here tests a layer against breaking up, or against a compound of the film. The cell holds only a few copies, and some counts can't pack evenly in it. So where the binding jumps, and by how much, depends on the cell as well as on the ligand. ", "known_errors": ["Against 9 binding energies of H, O and small molecules on Ru, Rh and Ir, derived from measurements, the mean absolute error was 0.33 eV (29% of the mean size) in rev-vdW-DF2, 0.49 (43%) in r²SCAN+rVV10, 0.33 (29%) in optB88-vdW and 0.29 (25%) in RPBE. In rev-vdW-DF2, all of them were too strong. RPBE's error is mostly that of NH₃ and two alkanes, which it binds too weakly or not at all. In rev-vdW-DF2, 7 differences between them of over 0.2 eV (0.61 on average) were 25% off, and 100% had the right sign. So rev-vdW-DF2 missed our pass mark (0.2 eV and 25%, with differences under 50% off and 85% right in sign). Trends between faces are barely tested. No measured case had a halogen, a precursor or a large ligand, or was on Mo or a compound.", "Against the 7 densest layers seen in vacuum on Ru and Rh, the mean absolute error was 0.10 of a layer (17% of the mean size) in rev-vdW-DF2, 0.14 (23%) in r²SCAN+rVV10, 0.10 (17%) in optB88-vdW and 0.08 (14%) in RPBE. Ours end where one more molecule binds by under 30 kT, partly at assumed temperatures, and Cl's and Br's were 56% and 31% too dense in rev-vdW-DF2, though slow sticking may limit the measured ones. Against 2 measured falls of binding with coverage on Ru, the mean absolute error was 0.18 eV (41% of the mean size) in rev-vdW-DF2, 0.15 (34%) in r²SCAN+rVV10, 0.18 (40%) in optB88-vdW and 0.07 (16%) in RPBE. So rev-vdW-DF2 met our pass mark (20% in the layers, and 0.2 eV and 50% in the falls). No measured case was of a large ligand, or on Mo or a compound.", "For 42 random fragments and faces, a search twice as long from another seed differed by 0.010 eV a copy on average over 216 counts (4% of their mean change with coverage), and 0.24 at worst, where no atom of the slab had moved by over 0.8 Å. Where one had, it was 0.037 eV a copy on average over 69 counts (11% of their mean change with coverage), and 0.23 at worst.", "In 54 random cases with no spin in the narrower cells, VASP's r²SCAN+rVV10 gave the changes in a copy's mean energy with coverage within 0.011 eV of this program's on average (2.4% of their mean size), and 0.05 eV at worst."], "search": "At each count the learned potential PET-MAD began 80 to 96 relaxations, of ordered and random arrangements and of changes to the lowest. Another learned potential also ranked the lowest, with short anneals. DFT relaxed up to 4 of each count, and a lower one may exist.", "reaction": "Ru(solid) + 5 CH4(g) → Ru(Cp)* + 7.5 H2(g)", "how_to_read": "A further copy's energy is the mean for those added since the row before. Structures have z from the clean slab's highest atom, and leave out H. Distances between copies leave out H.", "clean_face_in_rev-vdW-DF2": {"sides_Å": [[14.21, 0.0], [-6.46, 11.91]], "repeats_of_its_smallest_cell": 5, "work_function_eV": 4.87, "highest_atoms_Å": "Ru 11.88 3.36 -2.30; Ru 13.17 0.98 -2.30; Ru 8.00 10.51 -2.30; Ru 9.29 8.12 -2.30; Ru 10.59 5.74 -2.30; Ru -1.70 11.42 -1.58; Ru -0.40 9.03 -1.58; Ru 0.89 6.65 -1.58; Ru 2.18 4.27 -1.59; Ru 3.47 1.89 -1.58; Ru 10.59 1.12 -1.50; Ru 5.42 10.65 -1.49; Ru 6.71 8.26 -1.49; Ru 8.00 5.88 -1.50; Ru 9.29 3.50 -1.49; Ru -3.00 9.17 -0.91; Ru -1.71 6.79 -0.91; Ru -0.42 4.40 -0.91; Ru 0.88 2.02 -0.91; Ru -4.29 11.55 -0.91; Ru 7.97 1.24 -0.76; Ru 2.80 10.77 -0.77; Ru 4.09 8.39 -0.77; Ru 5.38 6.01 -0.77; Ru 6.68 3.62 -0.77; Ru 12.59 2.20 -0.15; Ru 7.42 11.73 -0.15; Ru 8.71 9.35 -0.15; Ru 10.01 6.97 -0.15; Ru 11.30 4.59 -0.15; Ru 0.31 10.96 0.00; Ru 1.61 8.58 0.00; Ru 2.90 6.20 0.00; Ru 4.19 3.81 0.00; Ru 5.48 1.43 0.00"}, "layers": [{"copies": 1, "per_nm²": 0.6, "each_further_copy_eV": {"rev-vdW-DF2": 3.85, "r²SCAN+rVV10": 4.3, "optB88-vdW": 3.85, "RPBE": 5.29, "range": "1.44 eV, 33% of their mean size (0.45 eV without RPBE)", "signs": "agree"}, "in_rev-vdW-DF2": {"copies_by_their_bonds": {"Ru to 5 Ru": 1}, "bonds_to_the_slab_Å": {"Ru–Ru": "2.58 to 2.70"}, "mean_bader_charge_e": 0.1, "work_function_eV": 4.44, "largest_move_of_a_slab_atom_Å": 0.06, "structure_Å": "Ru 10.01 2.35 0.67; C 10.43 3.40 2.62; C 11.12 2.13 2.62; C 10.13 1.09 2.54; C 8.84 1.72 2.49; C 9.03 3.14 2.54"}}, {"copies": 2, "per_nm²": 1.2, "each_further_copy_eV": {"rev-vdW-DF2": 3.96, "r²SCAN+rVV10": 4.41, "optB88-vdW": 3.95, "RPBE": 5.52, "range": "1.57 eV, 35% of their mean size (0.46 eV without RPBE)", "signs": "agree"}, "mean_of_all_copies_eV": {"rev-vdW-DF2": 3.91, "r²SCAN+rVV10": 4.36, "optB88-vdW": 3.9, "RPBE": 5.41}, "in_rev-vdW-DF2": {"copies_by_their_bonds": {"Ru to 5 Ru": 2}, "bonds_to_the_slab_Å": {"Ru–Ru": "2.56 to 2.71"}, "to_the_nearest_other_copy_Å": "3.81", "mean_bader_charge_e": 0.04, "work_function_eV": 4.17, "largest_move_of_a_slab_atom_Å": 0.07, "structure_Å": "Ru 8.73 4.73 0.68; C 8.82 5.70 2.72; C 9.84 4.70 2.65; C 9.20 3.42 2.48; C 7.80 3.64 2.44; C 7.56 5.05 2.58; Ru 6.14 9.48 0.67; C 6.17 8.60 2.75; C 4.89 9.19 2.52; C 5.06 10.59 2.32; C 6.47 10.87 2.42; C 7.15 9.63 2.68"}}, {"copies": 3, "per_nm²": 1.8, "each_further_copy_eV": {"rev-vdW-DF2": 4.18, "r²SCAN+rVV10": 4.71, "optB88-vdW": 4.15, "RPBE": 5.73, "range": "1.58 eV, 34% of their mean size (0.56 eV without RPBE)", "signs": "agree"}, "mean_of_all_copies_eV": {"rev-vdW-DF2": 4.0, "r²SCAN+rVV10": 4.48, "optB88-vdW": 3.99, "RPBE": 5.52}, "in_rev-vdW-DF2": {"copies_by_their_bonds": {"Ru to 5 Ru": 3}, "bonds_to_the_slab_Å": {"Ru–Ru": "2.54 to 2.73"}, "to_the_nearest_other_copy_Å": "3.82 to 3.98", "mean_bader_charge_e": 0.02, "work_function_eV": 3.97, "largest_move_of_a_slab_atom_Å": 0.08, "structure_Å": "Ru 4.86 11.86 0.70; C 3.57 12.15 2.54; C 4.78 12.88 2.73; C 5.87 11.93 2.72; C 5.31 10.62 2.55; C 3.90 10.76 2.43; Ru 8.73 4.74 0.69; C 9.02 6.09 2.47; C 7.62 5.82 2.33; C 7.43 4.41 2.50; C 8.70 3.81 2.75; C 9.69 4.84 2.73; Ru 1.55 3.94 0.81; C 1.64 2.66 2.64; C 2.64 3.68 2.76; C 1.97 4.96 2.76; C 0.56 4.72 2.65; C 0.36 3.31 2.60"}}, {"copies": 4, "per_nm²": 2.4, "each_further_copy_eV": {"rev-vdW-DF2": 4.27, "r²SCAN+rVV10": 4.81, "optB88-vdW": 4.22, "RPBE": 5.88, "range": "1.66 eV, 35% of their mean size (0.59 eV without RPBE)", "signs": "agree"}, "mean_of_all_copies_eV": {"rev-vdW-DF2": 4.07, "r²SCAN+rVV10": 4.56, "optB88-vdW": 4.05, "RPBE": 5.61}, "in_rev-vdW-DF2": {"copies_by_their_bonds": {"Ru to 5 Ru": 4}, "bonds_to_the_slab_Å": {"Ru–Ru": "2.54 to 2.74"}, "to_the_nearest_other_copy_Å": "3.73 to 3.76", "mean_bader_charge_e": 0.0, "work_function_eV": 3.87, "largest_move_of_a_slab_atom_Å": 0.09, "structure_Å": "Ru 7.46 7.14 0.72; C 8.12 7.89 2.75; C 8.17 6.46 2.76; C 6.85 5.97 2.55; C 5.97 7.10 2.42; C 6.76 8.29 2.55; Ru 0.27 6.41 0.84; C -1.21 6.34 2.56; C -0.32 5.22 2.68; C 1.01 5.73 2.85; C 0.94 7.16 2.83; C -0.43 7.54 2.63; Ru 2.88 1.54 0.83; C 3.31 2.41 2.86; C 4.04 1.18 2.72; C 3.08 0.12 2.54; C 1.77 0.69 2.60; C 1.91 2.11 2.77; Ru 10.02 2.35 0.71; C 8.95 1.40 2.45; C 9.08 2.81 2.70; C 10.48 3.10 2.78; C 11.21 1.88 2.58; C 10.26 0.83 2.37"}}, {"copies": 5, "per_nm²": 3.0, "each_further_copy_eV": {"rev-vdW-DF2": 5.41, "r²SCAN+rVV10": 5.88, "optB88-vdW": 5.5, "RPBE": 7.95, "range": "2.54 eV, 41% of their mean size (0.47 eV without RPBE)", "signs": "agree"}, "mean_of_all_copies_eV": {"rev-vdW-DF2": 4.34, "r²SCAN+rVV10": 4.82, "optB88-vdW": 4.34, "RPBE": 6.08}, "in_rev-vdW-DF2": {"copies_by_their_bonds": {"Ru to 5 Ru": 4, "C to 1 Ru; Ru to 5 Ru": 1}, "bonds_to_the_slab_Å": {"C–Ru": "2.31", "Ru–Ru": "2.54 to 2.80"}, "to_the_nearest_other_copy_Å": "2.66 to 3.68", "contacts_of_bonding_length_between_copies": {"Ru–Ru": 1}, "mean_bader_charge_e": -0.05, "work_function_eV": 3.67, "largest_move_of_a_slab_atom_Å": 0.1, "structure_Å": "Ru 11.29 -0.05 0.76; C 9.77 0.25 2.46; C 9.91 1.38 1.59; C 11.26 1.90 1.74; C 11.93 1.06 2.71; C 11.01 0.08 3.14; Ru 6.05 9.50 0.76; C 7.52 8.82 2.26; C 6.77 7.69 1.79; C 5.42 7.84 2.21; C 5.30 9.08 2.88; C 6.60 9.69 2.93; Ru 0.28 6.41 0.85; C 1.08 7.04 2.85; C 0.86 5.62 2.86; C -0.54 5.39 2.70; C -1.18 6.66 2.56; C -0.18 7.68 2.64; Ru 2.86 1.50 0.81; C 3.94 1.24 2.76; C 3.06 0.13 2.56; C 1.72 0.63 2.54; C 1.77 2.05 2.69; C 3.15 2.43 2.84; Ru 8.75 4.73 0.85; C 7.77 3.67 2.73; C 7.40 5.04 2.65; C 8.58 5.82 2.84; C 9.67 4.93 3.02; C 9.16 3.61 3.02"}}, {"copies": 6, "per_nm²": 3.5, "each_further_copy_eV": {"rev-vdW-DF2": 5.41, "r²SCAN+rVV10": 5.91, "optB88-vdW": 5.41, "RPBE": 7.78, "range": "2.37 eV, 39% of their mean size (0.50 eV without RPBE)", "signs": "agree"}, "mean_of_all_copies_eV": {"rev-vdW-DF2": 4.52, "r²SCAN+rVV10": 5.0, "optB88-vdW": 4.52, "RPBE": 6.36}, "in_rev-vdW-DF2": {"copies_by_their_bonds": {"Ru to 5 Ru": 4, "C to 1 Ru; Ru to 5 Ru": 1, "C to 1 Ru (×2); Ru to 5 Ru": 1}, "bonds_to_the_slab_Å": {"C–Ru": "2.30 to 2.38", "Ru–Ru": "2.54 to 2.81"}, "to_the_nearest_other_copy_Å": "2.59 to 2.94", "contacts_of_bonding_length_between_copies": {"Ru–Ru": 2}, "mean_bader_charge_e": -0.1, "work_function_eV": 3.68, "largest_move_of_a_slab_atom_Å": 0.12, "structure_Å": "Ru 11.32 -0.04 0.75; C 9.93 1.38 1.57; C 11.28 1.92 1.71; C 11.95 1.11 2.69; C 11.06 0.10 3.12; C 9.82 0.24 2.43; Ru 6.08 9.52 0.78; C 7.51 8.82 2.31; C 6.76 7.70 1.81; C 5.41 7.85 2.20; C 5.28 9.09 2.88; C 6.58 9.69 2.97; Ru 0.27 6.42 0.90; C -0.37 5.03 2.57; C -0.27 6.34 3.13; C 1.09 6.78 2.98; C 1.84 5.72 2.37; C 0.92 4.67 2.07; Ru -1.00 8.68 0.79; C -1.31 9.60 2.75; C -1.06 10.81 1.97; C 0.18 11.38 2.43; C 0.64 10.56 3.52; C -0.25 9.53 3.73; Ru 2.76 1.48 0.89; C 2.65 2.21 3.04; C 3.48 1.05 2.98; C 2.67 -0.05 2.56; C 1.34 0.43 2.39; C 1.33 1.82 2.68; Ru 8.76 4.71 0.85; C 7.80 3.69 2.76; C 7.43 5.07 2.66; C 8.62 5.84 2.82; C 9.71 4.94 2.98; C 9.19 3.63 3.02"}}, {"copies": 7, "per_nm²": 4.1, "each_further_copy_eV": {"rev-vdW-DF2": 5.52, "r²SCAN+rVV10": 6.04, "optB88-vdW": 5.43, "RPBE": 7.74, "range": "2.31 eV, 37% of their mean size (0.61 eV without RPBE)", "signs": "agree"}, "mean_of_all_copies_eV": {"rev-vdW-DF2": 4.66, "r²SCAN+rVV10": 5.15, "optB88-vdW": 4.65, "RPBE": 6.56}, "in_rev-vdW-DF2": {"copies_by_their_bonds": {"Ru to 5 Ru": 3, "Ru to 3 Ru": 2, "C to 1 Ru; H to 1 Ru; Ru to 5 Ru": 1, "C to 1 Ru (×3); Ru to 5 Ru": 1}, "bonds_to_the_slab_Å": {"C–Ru": "2.18 to 2.31", "H–Ru": "2.01", "Ru–Ru": "2.38 to 2.93"}, "to_the_nearest_other_copy_Å": "2.50 to 3.15", "contacts_of_bonding_length_between_copies": {"Ru–Ru": 3}, "mean_bader_charge_e": -0.11, "work_function_eV": 3.65, "largest_move_of_a_slab_atom_Å": 0.14, "structure_Å": "Ru 0.23 6.30 0.95; C 1.52 5.00 2.23; C 1.09 6.10 3.03; C -0.32 6.01 3.20; C -0.77 4.88 2.48; C 0.35 4.25 1.88; Ru 4.90 11.87 0.82; C 5.11 11.82 3.22; C 6.36 12.06 2.60; C 6.67 10.91 1.78; C 5.57 9.98 1.92; C 4.64 10.55 2.82; Ru -3.35 8.29 1.65; C -3.46 7.03 3.54; C -4.78 7.26 3.07; C -5.04 8.66 3.15; C -3.87 9.29 3.67; C -2.89 8.29 3.91; Ru 2.86 1.64 0.85; C 2.02 0.36 2.51; C 1.86 1.70 2.95; C 3.15 2.29 3.04; C 4.12 1.31 2.67; C 3.42 0.12 2.30; Ru -1.00 8.74 0.93; C -0.46 10.25 2.70; C 0.41 11.29 2.19; C 1.66 10.67 1.85; C 1.60 9.23 2.16; C 0.26 9.02 2.73; Ru 5.14 5.22 1.66; C 4.74 6.81 3.18; C 4.32 5.54 3.70; C 5.47 4.72 3.84; C 6.60 5.48 3.42; C 6.16 6.77 3.02; Ru 9.98 2.32 0.80; C 8.69 3.92 1.76; C 10.05 4.07 2.17; C 10.42 2.89 2.91; C 9.27 2.03 2.94; C 8.21 2.67 2.24"}}, {"copies": 8, "per_nm²": 4.7, "each_further_copy_eV": {"rev-vdW-DF2": 8.37, "r²SCAN+rVV10": 9.19, "optB88-vdW": 8.02, "RPBE": 9.85, "range": "1.83 eV, 21% of their mean size (1.17 eV without RPBE)", "signs": "agree"}, "mean_of_all_copies_eV": {"rev-vdW-DF2": 5.12, "r²SCAN+rVV10": 5.66, "optB88-vdW": 5.07, "RPBE": 6.97}, "in_rev-vdW-DF2": {"copies_by_their_bonds": {"Ru to 5 Ru": 4, "Ru to 3 Ru": 2, "C to 1 Ru; H to 1 Ru; Ru to 5 Ru": 1, "C to 1 Ru (×3); Ru to 5 Ru": 1}, "bonds_to_the_slab_Å": {"C–Ru": "2.16 to 2.44", "H–Ru": "1.97", "Ru–Ru": "2.35 to 2.82"}, "to_the_nearest_other_copy_Å": "2.60 to 3.11", "contacts_of_bonding_length_between_copies": {"Ru–Ru": 3}, "mean_bader_charge_e": -0.12, "work_function_eV": 4.38, "largest_move_of_a_slab_atom_Å": 0.22, "structure_Å": "Ru 10.14 2.29 0.74; C 10.52 3.50 2.63; C 10.78 2.14 2.94; C 9.58 1.41 2.75; C 8.57 2.31 2.29; C 9.16 3.60 2.19; Ru 7.27 7.21 0.81; C 7.48 7.80 3.00; C 7.93 6.46 2.83; C 6.83 5.69 2.38; C 5.69 6.53 2.29; C 6.08 7.84 2.68; Ru 5.53 2.99 1.78; C 6.37 4.46 5.12; C 5.17 4.16 4.51; C 5.23 2.79 4.01; C 6.52 2.28 4.45; C 7.21 3.30 5.08; Ru 6.09 9.64 0.70; C 4.98 10.71 3.53; C 5.25 11.16 2.21; C 6.65 11.51 2.14; C 7.21 11.24 3.44; C 6.18 10.76 4.26; Ru -1.04 8.67 0.85; C 0.91 8.35 2.58; C 2.19 8.74 2.08; C 2.09 10.15 1.74; C 0.80 10.66 2.17; C 0.05 9.49 2.66; Ru 1.58 3.88 0.83; C 0.39 5.05 2.21; C 1.74 5.07 2.71; C 2.10 3.74 3.05; C 0.97 2.89 2.83; C -0.09 3.70 2.34; Ru -2.36 11.01 0.93; C -3.10 12.53 2.39; C -4.24 11.84 1.90; C -4.12 10.46 2.29; C -2.92 10.32 3.04; C -2.28 11.59 3.10; Ru -2.52 6.64 1.51; C -2.72 5.23 5.19; C -3.85 6.08 5.00; C -3.48 7.11 4.14; C -2.11 6.89 3.72; C -1.67 5.71 4.44"}}], "denser_layers": "With 9 copies PET-MAD's relaxations left no such layer: a copy rose out of contact with the slab (20 starts); a copy broke up (10 starts); two copies came within bonding distance (2 starts). DFT didn't try that count. Beyond 7 in the cell further copies bind over 3.5 eV more weakly than a lone one in rev-vdW-DF2, so those rows are forced packings. A real layer may saturate well before that.", "whether_the_methods_agree_on_further_copies": {"margin_eV": 0.05, "on_each_member's_sign": {"agree": 8, "disagree": 0}, "on_each_pair's_order": {"agree": 25, "disagree": 1, "too_close_to_tell": 2}}, "run_times": ["a search for a fragment's layers with the learned potential PET-MAD (210 atoms): 5,946 s on 16 vCPUs (AMD EPYC).", "anneals by molecular dynamics, and relaxations with a learned potential, and not DFT, 8 runs (111 to 188 atoms): 101 to 166 s each on one shared H100.", "relaxations with a learned potential, and not DFT, 8 runs (111 to 188 atoms): 1 to 3 s each on one shared H100.", "rev-vdW-DF2 relaxation of a slab in our DFT code, 32 runs (100 to 188 atoms): 60 to 2,425 s each on 16 vCPUs (AMD EPYC).", "rev-vdW-DF2 single point on a slab in our DFT code, with a search for lower electronic states, 10 runs (100 to 188 atoms): 54 to 1,518 s each on 16 vCPUs (AMD EPYC).", "r²SCAN+rVV10 single point on a slab in our DFT code, with a search for lower electronic states, 9 runs (100 to 188 atoms): 426 to 603 s each on 16 vCPUs (AMD EPYC).", "optB88-vdW single point on a slab in our DFT code, with a search for lower electronic states, 9 runs (100 to 188 atoms): 97 to 160 s each on 16 vCPUs (AMD EPYC).", "RPBE single point on a slab in our DFT code, with a search for lower electronic states, 9 runs (100 to 188 atoms): 70 to 145 s each on 16 vCPUs (AMD EPYC, Intel Xeon)."]}